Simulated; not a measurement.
{"formula": "Rb4PaF10", "space_group": "C2/m", "property": "magnetic ground state among collinear orders", "method": {"name": "r²SCAN", "program": "dft", "known_error": "On insulators without a U in our tests, it told rightly whether a magnet has a net moment or is an antiferromagnet in 124 of 135, missed measured ordered moments by 0.4 μB on average, and gave an order to 9 of 22 that really have none. Its competing phases and elements may have used any of our builds. Put on one zero, their energies agreed within 0.13 meV per atom in nine of ten, but about one magnetic run in fifty ended in another state."}, "notes": ["The moments are spins alone, and a site's is that within a sphere whose radius is about 0.4 of its atom's shortest bond.", "A label such as F1 counts that element's sites, in the structure's order.", "The values with spin–orbit coupling rest on a further run, with no atom moved and the spins started along c. All the others leave it out.", "Few compounds of Pa have been made, so a missing competing phase is likelier than usual.", "Where the moments lie on non-metals, the gap in r²SCAN can be far narrower than a hybrid functional's."], "caution": "Some of these results are doubtful; see the notes after them.", "structure": {"cell": {"a": 13.986, "b": 6.019, "c": 9.731, "beta": 132.99}, "sites": [["Rb", "4i", 0.2211, 0, 0.836], ["Rb", "4i", 0.3911, 0, 0.5899], ["Pa", "2a", 0, 0, 0], ["F", "4h", 0, 0.1665, 0.5], ["F", "8j", 0.0754, 0.2125, 0.9067], ["F", "8j", 0.1615, 0.2098, 0.2396]], "relaxed_in": "r²SCAN", "starting_structure": "a calculated one from the Alexandria database"}, "values": {"magnetic_order": "ferromagnetic", "kind_of_order_is_decided_in_this_method": false, "net_moment_μB_per_formula_unit": 1.0, "magnetisation_T": 0.039, "site_moments_μB": {"F1": 0.48}, "with_spin_orbit": {"sizes_of_spin_moments_μB": {"F": {"from": 0.0, "to": 0.48}}, "net_spin_moment_μB_per_formula_unit": 1.0}, "without_it_on_the_same_k_points": {"sizes_of_spin_moments_μB": {"F": {"from": 0.0, "to": 0.48}}, "net_spin_moment_μB_per_formula_unit": 1.0}, "list_of_orders_from_another_structure_or_filling": [{"order": "parallel spins", "energy_meV_per_magnetic_atom": 0}, {"order": "spins opposed in none of the F–F pairs at 2.99 Å and all at 7.09 Å", "energy_meV_per_magnetic_atom": 0.1}, {"order": "spins opposed in none of the F–F pairs at 2.99 Å and half at 7.09 Å", "energy_meV_per_magnetic_atom": 0.1}, {"order": "spins opposed in half of the F–F pairs at 2.99 Å and half at 7.09 Å", "energy_meV_per_magnetic_atom": 28}, {"order": "spins opposed in all of the F–F pairs at 2.99 Å and none at 7.09 Å", "energy_meV_per_magnetic_atom": 122}]}, "ground_state": {"method": "r²SCAN", "program": "dft", "energy_above_hull_meV_per_atom": 21}, "notes_on_the_results": {"notes": ["By their coarse meshes of k-points, the list's energies can be several meV off.", "The runs in the list of orders had another structure, spin state or filling of the orbitals than the ground state, so their energies don't measure the coupling of its spins.", "The crystal's relaxation began in space group I4/m with 15 atoms in the primitive cell, and didn't keep that symmetry.", "The magnetic order is undecided, since the lowest states are too close to rank with confidence. One of them has opposed spins and no net moment, and the values are for another.", "This is the lowest state found from nine collinear starts. The list's distances and energies, per magnetic atom, are from rougher runs with fewer k-points, on the structure to which parallel spins first relaxed. With the two compared states relaxed and with the full k-points, the best other state (spins opposed in half of the pairs at 2.99 Å and half at 7.09 Å) lies within 0.1 meV per magnetic atom of it. The gap depends on the order: in r²SCAN and on the same k-points, another state, with opposed spins and no net moment, has a gap that is 0.06 eV wider. The list leaves out further states, from +28 up. In the list, the states at 0, +0.1 and +122 are metals. The atoms that count as magnetic here are 1/5 of the F.", "Parallel spins gain 212 meV per magnetic atom by a distortion that changes the crystal's symmetry, to which an opposed order led, and the comparison allows for that."]}}